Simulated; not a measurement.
{"formula": "MnInO3", "space_group": "P6_3cm", "property": "refractive index and optical absorption", "method": {"name": "r²SCAN+U by independent particles, moved to HSE06's gap, without excitons, local fields, phonons or spin–orbit coupling", "program": "dft", "known_error": "We have no test on magnets, and in our tests on 54 other crystals with direct gaps over 1.2 eV, it missed the refractive index measured below the gap by 3% on average."}, "notes": ["Spin–orbit coupling, which is left out, may change the gap and this spectrum.", "The onsets share the error of HSE06's gap. In our tests on 44 magnetic insulators of 3d metals, HSE06 missed the measured gap, mostly an edge of absorption, by 0.7 eV on average, and was usually too wide.", "The remaining notes are on the crystal's structure and ground state.", "In our tests on oxides, the gap in r²SCAN with a U missed measured ones by 0.5 eV on average, and was about as often too wide as too narrow.", "r²SCAN+U can choose the wrong magnetic order, or give one to a crystal that really has none."], "caution": "Some of these results are doubtful; see the notes after them.", "values": {"refractive_index_at_long_wavelengths": 2.15, "electronic_permittivity": 4.63, "refractive_index_at_589_nm": 2.28, "refractive_index_at_589_nm_by_polarisation": {"across c": 2.26, "along c": 2.31}, "birefringence_at_long_wavelengths": 0.107, "birefringence_at_589_nm": 0.064, "abbe_number": null, "onset_of_direct_absorption_at_1_per_μm_eV": 2.5, "onset_above_band_gap_eV": 0.03, "onset_of_direct_absorption_at_10_per_μm_eV": 3.93, "direct_absorption_at_589_nm_per_μm": 0, "efficiency_of_an_ideal_solar_cell_0.5_μm_thick_by_direct_absorption_percent": 12.4}, "structure": {"cell": {"a": 5.912, "c": 11.477}, "sites": [["Mn", "6c", 0.3347, 0, 0], ["In", "2a", 0, 0, 0.228], ["In", "4b", "1/3", "2/3", 0.2634], ["O", "2a", 0, 0, 0.026], ["O", "4b", "1/3", "2/3", 0.4831], ["O", "6c", 0.3097, 0, 0.8348], ["O", "6c", 0.3591, 0, 0.1646]], "relaxed_in": "r²SCAN+U (U = 1.7 eV on Mn)", "starting_structure": "a calculated one from the Materials Project"}, "ground_state": {"method": "r²SCAN+U", "program": "dft", "energy_above_hull_meV_per_atom": 0, "magnetic_order": "ferrimagnetic"}, "notes_on_the_results": {"notes": ["Every transition is moved up by 1.30 eV, which makes the least direct gap 2.47 eV, as in HSE06. That is also its band gap, to within 0.02 eV.", "The transition across r²SCAN+U's least direct gap, at Γ, is weak: its Kane energy 2|p|²/m is 0.42 eV, as a mean over polarisations (0.63 across c and 0.01 along c). That is summed over the 2 transitions within about 0.03 eV of the lowest. The first transition at that point whose mean Kane energy is 1 eV or more lies 1.33 eV higher.", "Some polarisation reaches 1 per μm at 2.47 eV, and at 3.63 eV all of them do, a spread of 1.16 eV. By axis, it is first reached at 2.49 eV across c and 3.63 eV along c.", "Up to 9 eV, the mean ε₂, smoothed, has peaks of 1.2 at 2.7 eV, 2.3 at 4.1 eV and 4.9 at 6.2 eV.", "The mean index rises by 0.2858 from 656 to 486 nm, for an Abbe number of 4.5, which doesn't count, since the crystal absorbs at or near those wavelengths.", "Sunlight (AM1.5G) offers 6.6 mA/cm² above the band gap of 2.47 eV, of which a film 500 nm thick on a mirror, with no reflection at its front, absorbs 6.2. With only the radiative loss of a perfect absorber with that gap, a film's efficiency would be 12.4%. That is as uncertain as the absorption near the edge.", "The shift exceeds the gap that it corrects, so the strength of the absorption near the edge is uncertain. Where that absorption is strong, the index is uncertain too, even at long wavelengths. In a magnet one shift for all transitions is crude, and those within an ion's own shell, which colour many such crystals, are missing.", "The order of its spins splits polarisations that the given structure makes alike, so the spread of the onsets is unsure, and the birefringence may owe something to that order.", "The remaining notes are on the crystal's structure and ground state.", "The crystal's relaxation began in space group P-3c1 with 30 atoms in the primitive cell, and didn't keep that symmetry."]}, "run_times": {"this_property": ["HSE06 single point with band energies (30 atoms, 24 k-points, bands at 3 k-points, spin-polarised): 2.3 min on 16 vCPUs (AMD EPYC).", "r²SCAN+U single point with independent-particle optics, 2 runs (30 atoms, 192 k-points, spin-polarised): 2.8 min (1 k-point for the optics, 68 empty bands) and 2.8 h (110 empty bands) on 16 vCPUs.", "Together these used 46 vCPU-hours."]}}